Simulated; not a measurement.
{"formula": "Pd4AuHgAs", "space_group": "P4/mmm", "property": "orbital make-up of the electronic states", "method": {"name": "r²SCAN, with Löwdin's projections of the states", "program": "our DFT code", "known_error": "In our tests on 61 crystals, our DFT code and VASP agreed within 0.05 eV on a centre and 1 point on a share nine times in ten, but another choice of orbitals often changes a share by 10 to 60% of itself, and typically moves a centre by 0.1 eV, or by 0.3 for an early metal's d and 0.7 for a metal's p."}, "notes": ["Our DFT code projects the states on free atoms' orbitals, made orthogonal by Löwdin's method, and our own script averages over energy, so counts and shares are approximate.", "A shell's centre is the mean energy of the middle 80% of its filled states, over all its element's atoms, and its marks are the means around their 10% and 90% points. Its count includes its share of the bonds, so a formally empty shell has one too.", "Energies are from the Fermi level, and states are counted down to −12 eV, or −17 for Hg 5d, As 4s and As 4p. A shell may have gaps between its marks, so its centre is a mean and needn't be a level. Weight in a distant band can pull a mark far out, and the centre too.", "Densities of states are of both spins, and are converged to about 5%, except beside narrow peaks and in dips. Those at the Fermi level are averaged over about 0.1 eV, so beside a steep edge they take in its tail.", "The rest of the states lies in shells that aren't named, such as most elements' outer s, or in no orbital, as between the atoms. Most metals' empty p shells aren't projected on, so their neighbours' counts and shares take in part of that weight.", "These states are calculated without spin–orbit coupling, which would split Au 5d and Hg 5d."], "structure": {"cell": {"a": 4.064, "c": 7.084}, "sites": [["Pd", "4i", 0, 0.5, 0.2936], ["Au", "1a", 0, 0, 0], ["Hg", "1c", 0.5, 0.5, 0], ["As", "1b", 0, 0, 0.5]], "relaxed_in": "r²SCAN", "starting_structure": "a calculated one, made by putting other elements into a structure from the Materials Project or the Crystallography Open Database and relaxing it with the learned potential PET-OMat"}, "values": {"filled_shells": {"Pd 4d": {"electrons_per_atom": 9.3, "centre_eV": -2.87, "lower_mark_eV": -5.2, "upper_mark_eV": -1.4}, "Au 5d": {"electrons_per_atom": 9.8, "centre_eV": -4.37, "lower_mark_eV": -6.2, "upper_mark_eV": -2.4}, "Hg 5d": {"electrons_per_atom": 9.9, "centre_eV": -7.54, "lower_mark_eV": -8.0, "upper_mark_eV": -5.5}, "As 4s": {"electrons_per_atom": 1.6, "centre_eV": -12.3, "lower_mark_eV": -13.0, "upper_mark_eV": -5.1}, "As 4p": {"electrons_per_atom": 3.4, "centre_eV": -4.94, "lower_mark_eV": -6.5, "upper_mark_eV": -1.0}}, "states_at_the_fermi_level_per_eV_per_atom": 0.2, "mean_states_per_eV_per_atom_in_ranges_from_the_fermi_level": {"−1.5 to 0 eV": 0.57, "−0.3 to 0 eV": 0.21, "0 to 0.3 eV": 0.22, "0 to 1.5 eV": 0.33}, "shares_at_the_fermi_level_percent": {"Pd 4d": 42, "As 4p": 22, "As 4s": 3, "Au 5d": 3, "Hg 5d": 1, "the rest": 29}, "states_at_the_fermi_level_per_eV_per_atom_of_its_element": {"Pd 4d": 0.15, "Au 5d": 0.039, "Hg 5d": 0.013, "As 4s": 0.041, "As 4p": 0.32}}, "ground_state": {"method": "r²SCAN", "program": "our DFT code", "energy_above_hull_meV_per_atom": 0, "magnetic_order": "none"}, "notes_on_the_results": {"notes": ["Within 1.5 eV of the Fermi level the density of states, per eV and atom and averaged over about 0.1 eV, is highest (1.34) at the lower end of that range. Within 1.5 eV of the Fermi level it is lowest (0.19) at −0.05 eV."]}, "run_times": {"this_property": ["Our DFT code, r²SCAN single point with density of states (7 atoms, 405 k-points, 2,560-point k-mesh for the density of states): 68 s on 4 vCPUs (Intel Xeon)."]}}